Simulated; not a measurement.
{"formula": "CsKIrF6", "space_group": "P312", "property": "relaxed structure and formation energy", "method": {"name": "r²SCAN", "program": "Our DFT code, and our DFT code for spin–orbit coupling, in r²SCAN's locally collinear form", "known_error": "On oxides and halides in our tests, it missed measured formation enthalpies by 0.07 eV per atom and volumes by 1% on average. Its competing phases and elements may have used any of our builds. Put on one zero, their energies agreed within 0.13 meV per atom in nine of ten, but about one magnetic run in fifty ended in another state."}, "notes": ["A learned potential took the relaxation's first steps, and DFT finished it. No distortion of lower symmetry was looked for, except any that an order of spins or orbitals brings, so the crystal may be unstable against one.", "The values with spin–orbit coupling rest on a further run, with no atom moved and the spins started along c. All the others leave it out. In our tests on six compounds, our DFT code and VASP differed by 0.01 eV per atom on average in the coupling's effect on the formation energy.", "The hull is built from a list of measured and predicted phases of these elements, in the same method. Most of those were relaxed by a learned potential and then loosely by DFT, which in a few left the potential's cell as it was.", "In our tests the cohesive energies of 22 transition metals missed by 0.4 eV per atom on average, and a compound carries its elements' errors in proportion.", "The formation energy is relative to bcc Cs, bcc K, fcc Ir and F₂ molecules.", "Our list of phases has no other structure of this formula, so none was compared.", "The magnetic orders were compared without spin–orbit coupling, which is strong on Ir, and can change which is lowest.", "r²SCAN can choose the wrong magnetic order, or give one to a crystal that really has none."], "caution": "Some of these results are doubtful; see the notes after them.", "values": {"formation_energy_eV_per_atom": -2.383, "energy_above_hull_meV_per_atom": 53, "cohesive_energy_eV_per_atom": 3.93, "band_gap_eV": 0.58, "gap_is_direct": false, "least_direct_gap_eV": 0.59, "density_g_per_cm3": 3.94, "volume_Å3_per_atom": 22.4, "magnetic_order": "ferromagnetic", "kind_of_order_is_decided_in_this_method": false, "net_moment_μB_per_formula_unit": 1.0, "formation_energy_with_spin_orbit_eV_per_atom": -2.422, "band_gap_with_spin_orbit_eV": 0.83, "dimensions_of_bonding": 3, "is_polar": false, "nearest_neighbours_Å": {"Ir–F": 1.95, "K–F": 2.62, "Cs–F": 3.01}, "neighbours": {"Cs": "6 F at 3.01 Å [CsF₆ octahedron, angles 84 to 106°]", "K": "6 F at 2.62 Å", "Ir": "6 F at 1.95 Å [IrF₆ octahedron]", "F": "1 Ir at 1.95 Å, 1 K at 2.62 Å and 1 Cs at 3.01 Å"}, "shortest_distances_of_other_pairs_Å": {"K–Ir": 3.62}, "lowest_mixture_of_other_formulas": [{"formula": "Cs2IrF6", "space_group": "P-3m1", "share_of_atoms": 0.5, "formation_energy_eV_per_atom": -2.447, "structure_is_from": "the Materials Project"}, {"formula": "K2IrF6", "space_group": "P-3m1", "share_of_atoms": 0.5, "formation_energy_eV_per_atom": -2.426, "structure_is_from": "the Materials Project"}], "energy_above_that_mixture_meV_per_atom": 53}, "structure": {"cell": {"a": 6.277, "c": 5.908}, "sites": [["Cs", "1a", 0, 0, 0], ["K", "1d", "1/3", "2/3", 0.5], ["Ir", "1f", "2/3", "1/3", 0.5], ["F", "6l", 0.4128, 0.0782, 0.6891]], "relaxed_in": "r²SCAN", "before_relaxation": {"source": "a calculated one from the Alexandria database", "space_group": "P312", "cell": {"a": 6.403, "c": 5.764}, "sites": [["Cs", "1a", 0, 0, 0], ["K", "1d", "1/3", "2/3", 0.5], ["Ir", "1f", "2/3", "1/3", 0.5], ["F", "6l", 0.4137, 0.0777, 0.6941]]}}, "notes_on_the_results": {"notes": ["Another state ties with parallel spins, which are shown by convention.", "The lowest orders that were compared lie within 1 meV per magnetic atom of each other, so in this method the crystal would order only below about 10 K, if at all, unless other pairs of spins couple more strongly.", "The magnetic order is undecided, since the lowest states are too close to rank with confidence.", "The gap depends on the order: in r²SCAN and on the same k-points, another state, with opposed spins and no net moment, has a gap that is 0.06 eV wider.", "The band gap is indirect, from M to Γ. Both edges of the gap belong to the minority spin. The least direct gap within one spin lies at a point near k = (0, 0, 0.07). Here k is in the reciprocal axes of the conventional cell.", "Without a U, the gap in r²SCAN of a compound with moments on an open d shell can be several times too narrow.", "Spin–orbit coupling takes its largest spin moment from 0.53 to 0.08 μB.", "The two runs' gaps are 0.85 eV with the coupling and 0.60 eV without it, and the gap that is given adds that change to the ground state's own.", "With spin–orbit coupling, Ir's spin density can point many ways within each atom, and r²SCAN has no unique form for that. The run with it takes the locally collinear form, which follows the spin's direction at each point. The gap and Ir's spin can depend strongly on that choice, and on the code. The projected form, which is our DFT code's default and takes only the spin along one axis, tends to give narrower gaps, and the multicollinear form wider ones. None is known to be the most accurate. We haven't tested this form's energies or densities of states against another code."]}, "run_times": {"relaxation_and_ground_state": ["The learned potential PET-MAD, first guess at the structure, which DFT may not use (9 atoms): 13 s on 4 vCPUs (Intel Xeon).", "Our DFT code, r²SCAN single point, 9 runs: from 9 s (9 atoms, 5×5×5 k-mesh, light settings) to 40 s (18 atoms, 75 k-points, spin-polarised, light settings) on 4 vCPUs (Intel Xeon), summing to 3.4 min.", "Our DFT code, r²SCAN single point, 3 runs (18 atoms, spin-polarised): from 15 s (90 k-points, light settings) to 46 s (144 k-points) on 16 vCPUs (Intel Xeon), summing to 88 s.", "Our DFT code, r²SCAN relaxation (9 atoms, 5×5×5 k-mesh, spin-polarised, 4 steps): 14 s on 16 vCPUs (Intel Xeon).", "Our DFT code, r²SCAN single point with band energies, 2 runs (9 atoms, 288 k-points, spin-polarised): 20 s (bands at 28 k-points) and 35 s (bands at 107 k-points) on 16 vCPUs (Intel Xeon).", "Our DFT code, r²SCAN single point with band energies (9 atoms, 80 k-points, bands at 14 k-points, spin-polarised): 31 s on 4 vCPUs (Intel Xeon).", "Our DFT code, r²SCAN+SOC single point with band energies (9 atoms, 80 k-points, bands at 14 k-points, with a search for the band edges over many further k-points): 97 s on 4 vCPUs (Intel Xeon).", "Together these used 65 vCPU-minutes."]}}